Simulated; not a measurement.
{"formula": "C22H16N2O8", "space_group": "P-1", "property": "electric field gradients and quadrupole couplings", "method": {"name": "r²SCAN+rVV10", "program": "dft", "known_error": "In our tests on 74 crystals, 83 quadrupole couplings of various elements lay typically 10% from the measured ones, and within 25% four times in five, though small ones can be far off."}, "notes": ["The gradients are for atoms at rest. Vzz is the tensor's principal value of largest size. A coupling is the size of eQVzz/h, for the isotope's tabulated quadrupole moment Q (Stone, IAEA, INDC(NDS)-0833, 2021). A site's number counts its element's sites in the structure's order.", "Our tests had no ²H, and no ¹⁴N in a molecule. Where water or a CH₃, NH₃ or NH₄ group turns, a measured coupling is an average, and can be far smaller.", "The remaining notes are on the crystal's structure and ground state.", "In a crystal of molecules, the gap in r²SCAN+rVV10 was typically 35 to 45% narrower than by G₀W₀ in our tests."], "caution": "Some of these results are doubtful; see the notes after them.", "structure": {"cell": {"a": 3.702, "b": 11.035, "c": 11.984, "alpha": 113.19, "beta": 97.03, "gamma": 88.91}, "sites": [["C", "2i", 0.011, 0.0271, 0.0614], ["C", "2i", 0.0812, 0.5673, 0.426], ["C", "2i", 0.0984, 0.9682, 0.7392], ["C", "2i", 0.1128, 0.5553, 0.6284], ["C", "2i", 0.116, 0.0385, 0.8663], ["C", "2i", 0.1858, 0.6169, 0.5517], ["C", "2i", 0.2047, 0.6513, 0.3629], ["C", "2i", 0.2306, 0.0257, 0.6688], ["C", "2i", 0.2596, 0.1685, 0.9167], ["C", "2i", 0.266, 0.6327, 0.7611], ["C", "2i", 0.384, 0.2214, 0.8415], ["H", "2i", 0.0134, 0.1318, 0.3032], ["H", "2i", 0.0153, 0.5109, 0.809], ["H", "2i", 0.1303, 0.1251, 0.1131], ["H", "2i", 0.2363, 0.9734, 0.5713], ["H", "2i", 0.2824, 0.2278, 0.014], ["H", "2i", 0.3426, 0.7087, 0.5922], ["H", "2i", 0.4818, 0.1897, 0.6641], ["H", "2i", 0.4976, 0.6802, 0.1266], ["O", "2i", 0.1777, 0.606, 0.2473], ["O", "2i", 0.181, 0.5982, 0.8469], ["O", "2i", 0.3425, 0.7639, 0.4289], ["O", "2i", 0.4678, 0.7289, 0.7856], ["N", "2i", 0.3695, 0.1496, 0.7207]], "relaxed_in": "r²SCAN+rVV10", "starting_structure": "a measured one from the Crystallography Open Database"}, "values": {"sites": {"C1": {"Vzz_1e21_V_per_m2": 3.52, "asymmetry": 0.51}, "C2": {"Vzz_1e21_V_per_m2": 2.6, "asymmetry": 0.44}, "C3": {"Vzz_1e21_V_per_m2": 3.03, "asymmetry": 0.09}, "C4": {"Vzz_1e21_V_per_m2": 2.55, "asymmetry": 0.51}, "C5": {"Vzz_1e21_V_per_m2": 4.01, "asymmetry": 0.08}, "C6": {"Vzz_1e21_V_per_m2": 3.81, "asymmetry": 0.22}, "C7": {"Vzz_1e21_V_per_m2": 3.62, "asymmetry": 0.21}, "C8": {"Vzz_1e21_V_per_m2": -3.15, "asymmetry": 0.82}, "C9": {"Vzz_1e21_V_per_m2": 3.31, "asymmetry": 0.3}, "C10": {"Vzz_1e21_V_per_m2": 3.44, "asymmetry": 0.55}, "C11": {"Vzz_1e21_V_per_m2": -3.55, "asymmetry": 0.79}, "H1": {"Vzz_1e21_V_per_m2": 2.84, "asymmetry": 0.06, "isotope": "2H", "quadrupole_coupling_size_MHz": 0.196, "highest_NQR_line_MHz": 0.151}, "H2": {"Vzz_1e21_V_per_m2": 1.27, "asymmetry": 0.35, "isotope": "2H", "quadrupole_coupling_size_MHz": 0.088, "highest_NQR_line_MHz": 0.073}, "H3": {"Vzz_1e21_V_per_m2": 2.67, "asymmetry": 0.09, "isotope": "2H", "quadrupole_coupling_size_MHz": 0.185, "highest_NQR_line_MHz": 0.143}, "H4": {"Vzz_1e21_V_per_m2": 2.76, "asymmetry": 0.07, "isotope": "2H", "quadrupole_coupling_size_MHz": 0.191, "highest_NQR_line_MHz": 0.146}, "H5": {"Vzz_1e21_V_per_m2": 2.71, "asymmetry": 0.08, "isotope": "2H", "quadrupole_coupling_size_MHz": 0.187, "highest_NQR_line_MHz": 0.144}, "H6": {"Vzz_1e21_V_per_m2": 2.85, "asymmetry": 0.02, "isotope": "2H", "quadrupole_coupling_size_MHz": 0.197, "highest_NQR_line_MHz": 0.149}, "H7": {"Vzz_1e21_V_per_m2": 1.7, "asymmetry": 0.22, "isotope": "2H", "quadrupole_coupling_size_MHz": 0.117, "highest_NQR_line_MHz": 0.094}, "H8": {"Vzz_1e21_V_per_m2": 2.78, "asymmetry": 0.06, "isotope": "2H", "quadrupole_coupling_size_MHz": 0.192, "highest_NQR_line_MHz": 0.147}, "O1": {"Vzz_1e21_V_per_m2": -11.2, "asymmetry": 0.76, "isotope": "17O", "quadrupole_coupling_size_MHz": 6.93, "highest_NQR_line_MHz": 1.91}, "O2": {"Vzz_1e21_V_per_m2": 11.4, "asymmetry": 0.11, "isotope": "17O", "quadrupole_coupling_size_MHz": 7.07, "highest_NQR_line_MHz": 2.12}, "O3": {"Vzz_1e21_V_per_m2": -12.2, "asymmetry": 0.59, "isotope": "17O", "quadrupole_coupling_size_MHz": 7.53, "highest_NQR_line_MHz": 2.13}, "O4": {"Vzz_1e21_V_per_m2": -14.7, "asymmetry": 0.16, "isotope": "17O", "quadrupole_coupling_size_MHz": 9.09, "highest_NQR_line_MHz": 2.71}, "N": {"Vzz_1e21_V_per_m2": 2.3, "asymmetry": 0.79, "Vzz_axis": "at 90° to the line to its nearest atom, an H", "isotope": "14N", "quadrupole_coupling_size_MHz": 1.14, "highest_NQR_line_MHz": 1.08}}}, "ground_state": {"method": "r²SCAN+rVV10", "program": "dft", "energy_above_hull_meV_per_atom": 208, "magnetic_order": "none"}, "notes_on_the_results": {"notes": ["By Löwdin's projections, N's p orbital along the axis of Vzz holds 1.19 electrons, and the two across it 1.36 each on average. These counts move charge from anions to cations, so they compare only between sites with like neighbours, and to about 0.03 electron. In our tests an imbalance of under 0.2 electron followed the gradient poorly.", "Where the asymmetry is near 1, Vzz's sign and axis say little.", "The remaining notes are on the crystal's structure and ground state.", "Its volume ends 6% smaller than in the measured structure from which it began. The calculation leaves out thermal and zero-point expansion."]}, "run_times": {"this_property": ["r²SCAN+rVV10 single point with electric field gradients (48 atoms, 90 k-points): 19 s on 16 vCPUs (AMD EPYC).", "r²SCAN+rVV10 single point (48 atoms, 90 k-points): 31 s on 16 vCPUs (AMD EPYC).", "Together these used 13 vCPU-minutes."]}}